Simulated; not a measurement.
{"formula": "Be3Al2Si6O18", "space_group": "P6/mcc", "property": "relaxed structure and ground state", "method": {"name": "rVV10", "program": "VASP 6.6.1", "in_general": "The crystal is relaxed with density functional theory in VASP, a plane-wave PAW code, using rVV10, a nonlocal van der Waals functional, with spin. DFT starts from a learned potential's guess (PET-MAD or PET-OMat) where that lies near the starting structure, and from the starting structure too where the guess goes far. A few collinear magnetic orders are tried wherever a moment survives, and the relaxation keeps the starting symmetry unless such an order lowers it. All this is at 0 K, for perfectly ordered crystals, without zero-point energy, spin–orbit coupling or a Hubbard U. VASP gives the energies, forces and stresses, and our own optimiser moves the atoms and the cell, with the stress corrected for the finite cutoff."}, "structure": {"cell": {"a": 9.322, "c": 9.275}, "sites": [["Be", "6f", 0.5, 0, 0.25], ["Al", "4c", "1/3", "2/3", 0.25], ["Si", "12l", 0.1155, 0.3872, 0], ["O", "12l", 0.0735, 0.7644, 0], ["O", "24m", 0.1449, 0.4985, 0.1457]], "relaxed_in": "rVV10", "starting_structure": "a measured one from the Crystallography Open Database", "before_relaxation": {"space_group": "P6/mcc", "cell": {"a": 9.208, "c": 9.188}, "sites": [["Be", "6f", 0.5, 0, 0.25], ["Al", "4c", "1/3", "2/3", 0.25], ["Si", "12l", 0.1159, 0.3876, 0], ["O", "12l", 0.0734, 0.7631, 0], ["O", "24m", 0.1456, 0.4985, 0.1453]]}}, "values": {"volume_Å3_per_atom": 12.03, "density_g_per_cm3": 2.56, "formation_energy_eV_per_atom": -2.941, "band_gap_eV": 4.96, "least_direct_gap_eV": 5.03, "magnetic_order": "none"}, "measured": ["Measured at an unlisted temperature: a = 9.208 Å and c = 9.188 Å (Hazen et al., American Mineralogist 71, 977, 1986; COD 9001018). The relaxed volume is 3.5% larger. In the measured cell, the relaxed fractional coordinates put every atom within 0.02 Å of its measured place."], "notes_on_the_results": {"notes": ["Relaxed Be₃Al₂Si₆O₁₈: space group P6/mcc, 58 atoms in the primitive cell, 12.03 Å³ per atom, 2.56 g/cm³", "Neighbours: Be has 4 O at 1.67 Å [BeO₄, with angles of 91, 109 and 131°]. Al has 6 O at 1.93 Å [AlO₆ octahedron, angles 76 to 97°]. Si has 4 O (1 at 1.61, 1 at 1.62 and 2 at 1.64 Å) [SiO₄ tetrahedron]. O1 has 2 Si at 1.61 and 1.62 Å (168° apart). O2 has 1 Si at 1.64 Å, 1 Be at 1.67 Å and 1 Al at 1.93 Å. The shortest Be–Al distance is 2.69 Å, Be–Si 2.96 Å, Si–Si 3.21 Å and Al–Si 3.32 Å.", "Formation energy: −2.941 eV per atom, from hcp Be (space group P6_3/mmc), fcc Al (space group Fm-3m), Si (space group Fd-3m) and O₂ molecules.", "Magnetism: no moments survive from a start with parallel spins.", "Band gap (rVV10): 4.96 eV, indirect, from K to Γ. The least direct gap is 5.03 eV, at Γ."]}, "run_times": {"this_calculation": ["The learned potential PET-MAD, first guess at the structure, which DFT may not use (58 atoms): 14 s on 4 vCPUs (Intel Xeon).", "VASP, rVV10 single point, 2 runs (58 atoms): 4.0 min (2×2×2 k-mesh, spin-polarised, light settings) and 6.5 min (4×4×4 k-mesh) on 32 vCPUs.", "The learned potential PET-OMat, finite-difference Hessian to precondition DFT's relaxation (58 atoms): 15 s on 4 vCPUs (AMD EPYC).", "VASP, rVV10 relaxation (58 atoms, 2×2×2 k-mesh, 3 steps): 8.9 min on 32 vCPUs (Intel Xeon).", "VASP, rVV10 single point with band energies (58 atoms, 3×3×3 k-mesh, bands at 66 k-points): 16 min on 32 vCPUs (AMD EPYC).", "Together these used 19 vCPU-hours."]}}